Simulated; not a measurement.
{"formula": "Ba3Sc2(PO4)4", "space_group": "P2_1/c", "property": "electric field gradients and quadrupole couplings", "method": {"name": "r²SCAN", "program": "dft", "known_error": "In our tests on 74 crystals, 83 quadrupole couplings of various elements lay typically 10% from the measured ones, and within 25% four times in five, though small ones can be far off."}, "notes": ["The gradients are for atoms at rest. Vzz is the tensor's principal value of largest size. A coupling is the size of eQVzz/h, for the isotope's tabulated quadrupole moment Q (Stone, IAEA, INDC(NDS)-0833, 2021). A site's number counts its element's sites in the structure's order.", "The remaining notes are on the crystal's structure and ground state.", "The gap in r²SCAN is typically 20 to 30% too narrow, by our tests."], "caution": "Some of these results are doubtful; see the notes after them.", "values": {"sites": {"Ba1": {"Vzz_1e21_V_per_m2": 8.19, "asymmetry": 0.98, "isotope": "137Ba", "quadrupole_coupling_size_MHz": 46.7, "highest_NQR_line_MHz": 26.9}, "Ba2": {"Vzz_1e21_V_per_m2": -14.1, "asymmetry": 0.75, "isotope": "137Ba", "quadrupole_coupling_size_MHz": 80.5, "highest_NQR_line_MHz": 43.9}, "Sc": {"Vzz_1e21_V_per_m2": 0.89, "asymmetry": 0.87, "Vzz_axis": "at 72° to its shortest bond (to O)", "isotope": "45Sc", "quadrupole_coupling_size_MHz": 4.75, "highest_NQR_line_MHz": 0.935}, "P1": {"Vzz_1e21_V_per_m2": -1.37, "asymmetry": 0.88}, "P2": {"Vzz_1e21_V_per_m2": -1.37, "asymmetry": 0.31}, "O1": {"Vzz_1e21_V_per_m2": 8.12, "asymmetry": 0.19, "isotope": "17O", "quadrupole_coupling_size_MHz": 5.03, "highest_NQR_line_MHz": 1.5}, "O2": {"Vzz_1e21_V_per_m2": 8.31, "asymmetry": 0.3, "isotope": "17O", "quadrupole_coupling_size_MHz": 5.14, "highest_NQR_line_MHz": 1.52}, "O3": {"Vzz_1e21_V_per_m2": 7.82, "asymmetry": 0.02, "isotope": "17O", "quadrupole_coupling_size_MHz": 4.84, "highest_NQR_line_MHz": 1.45}, "O4": {"Vzz_1e21_V_per_m2": 8.42, "asymmetry": 0.27, "isotope": "17O", "quadrupole_coupling_size_MHz": 5.21, "highest_NQR_line_MHz": 1.54}, "O5": {"Vzz_1e21_V_per_m2": 8.7, "asymmetry": 0.18, "isotope": "17O", "quadrupole_coupling_size_MHz": 5.39, "highest_NQR_line_MHz": 1.61}, "O6": {"Vzz_1e21_V_per_m2": 7.96, "asymmetry": 0.1, "isotope": "17O", "quadrupole_coupling_size_MHz": 4.93, "highest_NQR_line_MHz": 1.48}, "O7": {"Vzz_1e21_V_per_m2": 8.35, "asymmetry": 0.01, "isotope": "17O", "quadrupole_coupling_size_MHz": 5.17, "highest_NQR_line_MHz": 1.55}, "O8": {"Vzz_1e21_V_per_m2": 8.7, "asymmetry": 0.29, "isotope": "17O", "quadrupole_coupling_size_MHz": 5.39, "highest_NQR_line_MHz": 1.59}}}, "structure": {"cell": {"a": 8.897, "b": 9.665, "c": 9.151, "beta": 115.1}, "sites": [["Ba", "2a", 0, 0, 0], ["Ba", "4e", 0.2701, 0.1701, 0.451], ["Sc", "4e", 0.2567, 0.6251, 0.2613], ["P", "4e", 0.0345, 0.6392, 0.8563], ["P", "4e", 0.4133, 0.5861, 0.6846], ["O", "4e", 0.0459, 0.0006, 0.7254], ["O", "4e", 0.0852, 0.7123, 0.7334], ["O", "4e", 0.0911, 0.2314, 0.6175], ["O", "4e", 0.1857, 0.6016, 0.0125], ["O", "4e", 0.3081, 0.6131, 0.5038], ["O", "4e", 0.329, 0.0275, 0.2386], ["O", "4e", 0.4074, 0.0465, 0.7835], ["O", "4e", 0.4295, 0.721, 0.7831]], "relaxed_in": "r²SCAN", "starting_structure": "a guess, made by putting other elements into another crystal's structure, and relaxing or resizing it with learned potentials"}, "ground_state": {"method": "r²SCAN", "program": "dft", "energy_above_hull_meV_per_atom": 0, "magnetic_order": "none"}, "notes_on_the_results": {"notes": ["Where the asymmetry is near 1, Vzz's sign and axis say little."]}, "run_times": {"this_property": ["r²SCAN single point with electric field gradients (50 atoms, 60 k-points): 32 s on 16 vCPUs (AMD EPYC)."]}}